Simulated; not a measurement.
{"fragment": "Al(CH3)3", "formula": "AlC3H9", "covered_by": "hfac*, 2 in the cell, or 1.3 a nm²", "abbreviations": {"hfac": "hexafluoroacetylacetonate, C5HO2F6"}, "face": "Ru(0001)", "about": "Part of a network of reactions for the thermal atomic layer deposition of Ru on itself. The slab was cut from the crystal at rev-vdW-DF2's lattice (a = 2.711, c = 4.276 Å), and is 6.4 Å thick, with its lowest 50% of atoms held. In rev-vdW-DF2's tests of this slab with Cl, CO and an adatom, a finer k-mesh than the energies' moved an energy of adsorption by up to 0.01 eV (0.5%), a wider cell (where the site was the same) by 0.01 eV (0.6%), and more held layers by 0.07 eV (3.3%), where the percentages are of those energies' mean size.", "method": "Plane-wave PAW DFT in our DFT code. rev-vdW-DF2 made the structures and vibrations, from starts that learned potentials proposed, and r²SCAN+rVV10, optB88-vdW and RPBE are single points on those structures. optB88-vdW is close kin to rev-vdW-DF2, so their agreement shows little. RPBE has no dispersion, so it binds large fragments too weakly, to the slab and to each other. A star marks what is adsorbed. Energies are electronic, with no zero-point energy unless they say so. PET-MAD ran with D3 dispersion. The slab is Ru100, with its lowest 50 atoms held, in a cell of 1.59 nm² by 27.5 Å, with a dipole correction. Its k-mesh is 2×2 shifted for structures and 3×3 shifted for energies, which are extrapolated from a Gaussian smearing of 0.2 eV. Each energy had a search for lower electronic states. rev-vdW-DF2's also tested for a magnet, and the other methods have spin only where it found one. In a bond or a structure the slab's atoms are marked (s) and the layer's (l), and z is from the slab's highest atom under the layer alone. Atoms count as bonded within 1.22 times the sum of their covalent radii plus 0.1 Å, and hollows of different stacking aren't told apart. Wavenumbers are with the slab held still, so by the reduced mass the stretch of a bond to one of its atoms is too low, by up to about half where that atom is much the lighter. The layer is held still too, so the stretch of a heavy atom's bond to one of its light atoms can be several times too low. The layer's copies are spectators, and whatever the equation names is added to them. Every structure has that same count, which stay whole on the slab but are arranged anew, and its energy is taken against the layer alone, as its own search arranged it, which needn't be the lowest way. What is added can squeeze the spectators into the rest of a small cell, which can cost more than on a wide face at this coverage. Only a metal atom that is added, bare or in a complex, may bond to spectators, and not if one of its ligands is their like. Any other bond to one counts as another species, and so as another step. Whether such a layer would form, or last at a process's temperature, isn't tested here.", "the_layer_alone_in_rev-vdW-DF2": {"copies_by_their_bonds": {"C to 1 Ru (×2); C to 2 Ru; O to 2 Ru (×2)": 2}}, "known_errors": ["Against 9 binding energies of H, O and small molecules on Ru, Rh and Ir, derived from measurements, the mean absolute error was 0.33 eV (29% of the mean size) in rev-vdW-DF2, 0.49 (43%) in r²SCAN+rVV10, 0.33 (29%) in optB88-vdW and 0.29 (25%) in RPBE. In rev-vdW-DF2, all of them were too strong. RPBE's error is mostly that of NH₃ and two alkanes, which it binds too weakly or not at all. In rev-vdW-DF2, 7 differences between them of over 0.2 eV (0.61 on average) were 25% off, and 100% had the right sign. So rev-vdW-DF2 missed our pass mark (0.2 eV and 25%, with differences under 50% off and 85% right in sign). Trends between faces are barely tested. No measured case had a halogen, a precursor or a large ligand, or was on Mo or a compound.", "In all 26 whole reactions that were checked against tabulated enthalpies (of metal halides, carbonyls and RuO₄), all four methods put the way from the gaseous precursor to the film too far uphill, by a mean 1.6 to 1.9 eV a molecule (47% to 57% of the mean size). Their spread doesn't show this error, and how it's shared among the steps is unknown.", "That check is of clean faces. Among spectators only two values were checked, water's binding among O on Ru and CO's barrier to burning among O on Rh (with 0.44 of a layer, against the measured 0.5), and the mean absolute error was 0.18 eV (20% of the mean size) in rev-vdW-DF2, 0.33 (37%) in r²SCAN+rVV10, 0.18 (21%) in optB88-vdW and 0.27 (30%) in RPBE. These are too few for a pass.", "A lower arrangement may exist. A fragment that is no step's reactant has seldom had such a start.", "Of 161 random states and tops on covered faces, a search twice as long from another seed found one lower by over 0.1 eV for 29 (18%), by 1.12 eV at most, and only a higher one for 25. It found one for 1 of the 2 that had none.", "In 14 random cases with no spin in the narrower cells, VASP's r²SCAN+rVV10 gave the saddles' heights over their two ends within 0.008 eV of this program's on average (1.0% of their mean size), and 0.04 eV at worst."], "search": "The learned potential PET-MAD relaxed 56 starts, and then 32 changes to the lowest. The starts brought the free molecule down onto the layer or into a hole in it, or took its poses from the clean face, so a lower form may lie behind a barrier. Another learned potential relaxed the lowest again. DFT relaxed 5 of the proposed structures.", "reaction": "Al(CH3)3(g) → Al(CH3)3*", "its_energy_eV": {"covered": {"rev-vdW-DF2": -1.98, "r²SCAN+rVV10": -2.47, "optB88-vdW": -1.92, "RPBE": -0.24, "range": "2.23 eV, 135% of their mean size (0.55 eV without RPBE)", "signs": "agree"}}, "in_rev-vdW-DF2": {"bonded": "Al to 3 Ru; C to 1 Ru (×2)", "bonds_to_the_slab_Å": {"Al1–Ru(s)": [2.49, 2.49, 2.52], "C2–Ru(s)": [2.34], "C10–Ru(s)": [2.52]}, "own_bonds_Å": {"Al1–C2": 2.1, "Al1–H5": 2.0, "Al1–C6": 2.0, "Al1–C10": 2.03}, "bader_charge_e": 0.54, "bader_charges_e": {"Al1": 2.23, "C2": -0.57, "C6": -0.73, "C10": -0.68}, "work_function_eV": {"the_layer_alone": 5.59, "with_it": 5.05}, "wavenumbers_cm-1": "83 104 123 148 181 184 196 222 228 249 265 303 389 467 511 539 589 630 653 666 672 1152 1181 1237 1326 1348 1354 1362 1368 1418 2694 2747 2885 2919 2934 2985 2993 3012 3058", "to_the_nearest_spectators_Å": ["H4–F(l) 2.35", "H11–F(l) 2.36"], "structure_Å": "Al1 0.00 0.00 1.84; C2 1.74 -1.08 2.28; H3 2.74 -0.66 2.40; H4 1.76 -2.17 2.41; H5 1.23 -0.75 3.23; C6 -1.67 -0.87 2.52; H7 -2.17 -0.08 3.10; H8 -1.35 -1.71 3.16; H9 -2.49 -1.30 1.91; C10 0.42 1.90 2.41; H11 0.29 2.92 2.01; H12 1.46 1.84 2.76; H13 -0.27 1.89 3.28; Ru(s) -1.46 -0.84 -0.04; Ru(s) 1.41 -0.85 -0.03; Ru(s) -0.01 1.61 -0.05; F(l) 3.24 -3.96 2.82; F(l) -1.90 3.61 2.52"}, "notes": ["So that value says nothing of the layer's effect, and isn't given."], "doubts": ["Some of these results are doubtful; see the notes after them."], "notes_on_the_results": {"doubts": ["In rev-vdW-DF2 1 of 5 starts of Al(CH3)3* didn't stay as they were. The lowest of those became Al(CH3)* + 2 CH3*, 0.57 eV below the given state, which may be short-lived."]}, "run_times": ["a search for a fragment's layers with the learned potential PET-MAD (212 atoms): 6,185 s on 16 vCPUs (AMD EPYC).", "anneals by molecular dynamics, and relaxations with a learned potential, and not DFT (128 atoms): 89 s on one shared H100.", "relaxations with a learned potential, and not DFT, 2 runs (128 to 141 atoms): 2 to 3 s each on one shared H100.", "rev-vdW-DF2 relaxation of a slab in our DFT code, 9 runs (128 to 141 atoms): 179 to 1,628 s each on 16 vCPUs (AMD EPYC, Intel Xeon).", "a run of our DFT code that needed more memory, 4 runs (128 to 141 atoms): 351 to 706 s each on 16 vCPUs (AMD EPYC, Intel Xeon).", "rev-vdW-DF2 single point on a slab in our DFT code, with a search for lower electronic states, 4 runs (128 to 141 atoms): 447 to 1,039 s each on 32 vCPUs (AMD EPYC, Intel Xeon).", "a search for a fragment's poses with the learned potential PET-MAD (113 atoms): 1,029 s on 16 vCPUs (AMD EPYC).", "a search for a fragment's poses among spectators with the learned potential PET-MAD (141 atoms): 1,384 s on 16 vCPUs (AMD EPYC).", "r²SCAN+rVV10 single point on a slab in our DFT code, with a search for lower electronic states, 3 runs (128 to 141 atoms): 613 to 825 s each on 16 vCPUs (AMD EPYC, Intel Xeon).", "optB88-vdW single point on a slab in our DFT code, with a search for lower electronic states, 3 runs (128 to 141 atoms): 158 to 325 s each on 16 vCPUs (AMD EPYC, Intel Xeon).", "RPBE single point on a slab in our DFT code, with a search for lower electronic states, 3 runs (128 to 141 atoms): 146 to 292 s each on 16 vCPUs (AMD EPYC, Intel Xeon).", "rev-vdW-DF2 single point on a slab in our DFT code, with a search for lower electronic states (128 atoms): 91 s on 16 vCPUs (AMD EPYC).", "rev-vdW-DF2 force constants of an adsorbate by finite differences in our DFT code, 3 runs (141 atoms): 1,268 to 2,071 s each on 16 vCPUs (AMD EPYC, Intel Xeon).", "rev-vdW-DF2 relaxation with a molecule's height held in our DFT code, with the learned potential PET-MAD choosing the steps, 2 runs (141 atoms): 452 to 813 s each on 16 vCPUs (AMD EPYC)."]}